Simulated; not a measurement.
{"formula": "Zr3Fe2Pd2As4", "space_group": "Pm", "property": "magnetic ground state among collinear orders", "method": {"name": "r²SCAN", "program": "dft", "known_error": "On metals of V to Ni other than oxides and halides in our tests, it told rightly whether a magnet has a net moment or is an antiferromagnet in 82 of 96, made strong magnets' net moments 14% too large on average, and gave moments to 13 of 22 that have no magnetic order. Its competing phases and elements may have used any of our builds. Put on one zero, their energies agreed within 0.13 meV per atom in nine of ten, but about one magnetic run in fifty ended in another state."}, "notes": ["The moments are spins alone, and a site's is that within a sphere whose radius is about 0.4 of its atom's shortest bond.", "A label such as Zr1 counts that element's sites, in the structure's order.", "Moments that are too large can reverse the polarisation's sign, as they do in iron.", "r²SCAN puts the magnetic metals Cr, Fe and Co too low in energy beside many of their compounds, so one that has been made can seem unstable, most of all where that element is among its competing phases.", "In our tests r²SCAN made most magnetic metals' net moments too large, a few by over half. A weak moment can be several times too large, and even a large one may not be real."], "caution": "Some of these results are doubtful; see the notes after them.", "structure": {"cell": {"a": 6.613, "b": 3.852, "c": 7.606, "beta": 88.63}, "sites": [["Zr", "1a", 0, 0, 0], ["Zr", "1a", 0.4942, 0, 0.8612], ["Zr", "1b", 0.5802, 0.5, 0.4962], ["Fe", "1a", 0.434, 0, 0.2178], ["Fe", "1b", 0.6535, 0.5, 0.1335], ["Pd", "1a", 0.8982, 0, 0.6165], ["Pd", "1b", 0.1971, 0.5, 0.7398], ["As", "1a", 0.2865, 0, 0.5281], ["As", "1a", 0.8013, 0, 0.3017], ["As", "1b", 0.2772, 0.5, 0.0788], ["As", "1b", 0.7866, 0.5, 0.8216]], "relaxed_in": "r²SCAN", "starting_structure": "a calculated one from the Open Quantum Materials Database"}, "values": {"magnetic_order": "ferromagnetic", "kind_of_order_is_decided_in_this_method": true, "net_moment_μB_per_formula_unit": 4.14, "magnetisation_T": 0.25, "site_moments_μB": {"Zr1": -0.09, "Zr2": -0.18, "Zr3": -0.15, "Fe1": 2.49, "Fe2": 2.52}, "spin_polarisation_at_fermi_level_percent": -48, "list_of_orders": [{"order": "parallel spins", "energy_meV_per_magnetic_atom": 0}, {"order": "spins opposed in none of the Fe1–Fe2 pairs at 2.49 Å, all at 5.56 Å and none at 7.40 Å", "energy_meV_per_magnetic_atom": 14.1}, {"order": "spins opposed in none of the Fe1–Fe2 pairs at 2.49 Å, none at 5.56 Å and half at 7.40 Å", "energy_meV_per_magnetic_atom": 17.1}, {"order": "spins opposed in none of the Fe1–Fe2 pairs at 2.49 Å, none at 5.56 Å and all at 7.40 Å", "energy_meV_per_magnetic_atom": 29}, {"order": "spins opposed in all of the Fe1–Fe2 pairs at 2.49 Å, none at 5.56 Å and all at 7.40 Å", "energy_meV_per_magnetic_atom": 388}]}, "ground_state": {"method": "r²SCAN", "program": "dft", "energy_above_hull_meV_per_atom": 59}, "notes_on_the_results": {"notes": ["By their coarse meshes of k-points, the list's energies can be several meV off.", "The polarisation is averaged over about 0.1 eV, and is negative since it favours the minority spin.", "This is the lowest state found from 14 collinear starts. The list's distances and energies, per Fe, are from rougher runs with fewer k-points, on the structure relaxed from parallel spins. With the full k-points, and relaxed only where that promised a gain, the best other state lies 16.0 meV per Fe higher. The list leaves out further states, from +41 up."]}}